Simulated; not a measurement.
{"formula": "Zr3RhPd2Zn3", "space_group": "P-62m", "property": "relaxed structure and formation energy", "method": {"name": "r²SCAN", "program": "dft", "known_error": "On alloys and other crystals with few anions or none in our tests, it missed measured formation enthalpies by 0.05 eV per atom and volumes by 1.5% on average. Its competing phases and elements may have used any of our builds. Put on one zero, their energies agreed within 0.13 meV per atom in nine of ten, but about one magnetic run in fifty ended in another state."}, "notes": ["A learned potential took the relaxation's first steps, and DFT finished it. No distortion of lower symmetry was looked for, except any that an order of spins or orbitals brings, so the crystal may be unstable against one.", "The hull is built from a list of measured and predicted phases of these elements, in the same method. Most of those were relaxed by a learned potential and then loosely by DFT, which in a few left the potential's cell as it was.", "In our tests the cohesive energies of 22 transition metals missed by 0.4 eV per atom on average, and a compound carries its elements' errors in proportion.", "The states at the Fermi level are averaged over about 0.1 eV.", "Our list of phases has no other structure of this formula, so none was compared."], "structure": {"cell": {"a": 7.301, "c": 3.31}, "sites": [["Zr", "3f", 0.3811, 0, 0], ["Rh", "1a", 0, 0, 0], ["Pd", "2d", "1/3", "2/3", 0.5], ["Zn", "3g", 0.7209, 0, 0.5]], "relaxed_in": "r²SCAN", "before_relaxation": {"source": "a calculated one from the Open Quantum Materials Database", "space_group": "P-62m", "cell": {"a": 7.378, "c": 3.309}, "sites": [["Zr", "3f", 0.3802, 0, 0], ["Rh", "1a", 0, 0, 0], ["Pd", "2d", "1/3", "2/3", 0.5], ["Zn", "3g", 0.7197, 0, 0.5]]}}, "values": {"formation_energy_eV_per_atom": -0.605, "energy_above_hull_meV_per_atom": 40, "cohesive_energy_eV_per_atom": 4.51, "band_gap_eV": 0.0, "states_at_fermi_level_per_eV_per_atom": 0.64, "unenhanced_sommerfeld_coefficient_mJ_per_K2_per_mol_of_atoms": 1.51, "density_g_per_cm3": 8.54, "volume_Å3_per_atom": 16.98, "magnetic_order": "none", "dimensions_of_bonding": 3, "is_polar": false, "nearest_neighbours_Å": {"Rh–Zn": 2.62, "Pd–Zn": 2.65, "Zr–Rh": 2.78}, "neighbours": {"Zr": "1 Rh at 2.78 Å, 4 Pd at 2.82 Å, 6 Zn (2 at 2.98 and 4 at 2.99 Å) and 2 Zr at 3.31 Å", "Rh": "6 Zn at 2.62 Å and 3 Zr at 2.78 Å", "Pd": "3 Zn at 2.65 Å, 6 Zr at 2.82 Å and 2 Pd at 3.31 Å", "Zn": "2 Rh at 2.62 Å, 2 Pd at 2.65 Å, 6 Zr (2 at 2.98 and 4 at 2.99 Å) and 2 Zn at 3.31 Å"}, "shortest_distances_of_other_pairs_Å": {"Rh–Rh": 3.31}, "lowest_mixture_of_other_formulas": [{"formula": "ZrPdZn", "space_group": "P-62m", "share_of_atoms": 0.667, "formation_energy_eV_per_atom": -0.6, "structure_is_from": "our own calculations"}, {"formula": "ZrRhZn", "space_group": "Cmcm", "share_of_atoms": 0.333, "formation_energy_eV_per_atom": -0.735, "structure_is_from": "Alexandria"}], "energy_above_that_mixture_meV_per_atom": 40}, "notes_on_the_results": {"notes": ["The formation energy is relative to ω-Zr (lower in r²SCAN than its usual form), fcc Rh, fcc Pd (ferromagnetic in r²SCAN, unlike the real metal; the moments lower that metal by about 10 meV per Pd atom) and hcp Zn.", "No lower state came from starting with parallel or opposed spins."]}, "run_times": {"relaxation_and_ground_state": ["The learned potential PET-MAD, first guess at the structure, which DFT may not use (9 atoms): 13 s on 4 vCPUs (AMD EPYC).", "r²SCAN single point, 11 runs: from 11 s (9 atoms, 275 k-points, light settings) to 44 s (18 atoms, 150 k-points, spin-polarised, light settings) on 4 vCPUs (AMD EPYC), summing to 3.7 min.", "r²SCAN single point, 3 runs (18 atoms, spin-polarised, light settings): from 30 s (216 k-points) to 44 s (198 k-points) on 16 vCPUs (AMD EPYC), summing to 1.8 min.", "r²SCAN relaxation (9 atoms, 300 k-points, 7 steps): 33 s on 4 vCPUs (AMD EPYC).", "r²SCAN single point with band energies (9 atoms, 432 k-points, bands at 144 k-points): 12 s on 16 vCPUs (AMD EPYC).", "Together these used 51 vCPU-minutes."]}}